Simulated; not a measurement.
{"formula": "Na2PbHgF8", "space_group": "P2/m", "property": "effective masses", "method": {"name": "r²SCAN without spin–orbit coupling or phonons, as the bare bands' conductivity masses, averaged over each edge's carriers at 300 K", "program": "The DFT code and BoltzTraP2 26.3.1", "known_error": "We have no test on bands as narrow as its holes', whose masses depend strongly on the functional, and whose real carriers often hop as small polarons, while in our tests the electrons' masses of 12 semiconductors were 8% off HSE06's."}, "notes": ["A carrier's mass is the harmonic mean over directions.", "The distance to the next band is the least at one k-point, among the states within 0.1 eV of the edge.", "Spin–orbit coupling on its heavy atoms can change the masses markedly.", "Values are capped at 50 mₑ. A heavier mass is only rough, and the interpolation's noise can make it far too light.", "Coordinates of k are in the reciprocal axes of the conventional cell.", "The remaining notes are on the crystal's structure and ground state.", "The gap of a halide in r²SCAN is typically 25 to 35% too narrow, by our tests."], "values": {"electron_mass_mₑ": 0.88, "electron_masses_by_direction_mₑ": {"along [101]": 0.65, "along b": 1.0, "along [10−1]": 1.1}, "electron_density_of_states_mass_mₑ": 0.87, "effective_density_of_conduction_states_at_300_K_per_cm3": 2e+19, "conduction_bottom_at": "Γ", "distance_to_the_next_conduction_band_eV": 1.79, "hole_mass_mₑ": 4.0, "hole_masses_by_direction_mₑ": {"along [101]": 2.0, "along b": 4.1, "along [10−1]": "over 50"}, "hole_density_of_states_mass_mₑ": 8.7, "effective_density_of_valence_states_at_300_K_per_cm3": 6.4e+20, "valence_top_at": "zone-boundary point k = (0, 0.5, 0.5)", "distance_to_the_next_valence_band_eV": 0.76}, "structure": {"cell": {"a": 5.02, "b": 7.38, "c": 5.025, "beta": 93.12}, "sites": [["Na", "2i", 0, 0.2514, 0], ["Pb", "1g", 0.5, 0, 0.5], ["Hg", "1h", 0.5, 0.5, 0.5], ["F", "2m", 0.1899, 0, 0.2146], ["F", "2n", 0.1992, 0.5, 0.2114], ["F", "4o", 0.3181, 0.2091, 0.7028]], "relaxed_in": "r²SCAN", "starting_structure": "a calculated one from the Alexandria database"}, "ground_state": {"method": "r²SCAN", "program": "dft", "energy_above_hull_meV_per_atom": 20, "magnetic_order": "none"}, "notes_on_the_results": {"notes": ["Holes, whose edge lies at the zone-boundary point k = (0, 0.5, 0.5): 2.03 mₑ along [101], 4.11 along b and 160 along [10−1], with a harmonic mean of 4.04. Their density-of-states mass, with all bands and valleys, is 8.66 mₑ. At the edge's own wavevector, the next band lies 0.98 eV lower. Among the states within 0.1 eV of the edge, that vertical distance falls to about 0.76 eV."]}, "run_times": {"this_property": ["r²SCAN single point with band energies, 5 runs (12 atoms, 60 k-points): from 5 s (bands at 295 k-points) to 20 s (bands at 320 k-points) on 16 vCPUs, summing to 49 s.", "r²SCAN single point with band energies (12 atoms, 60 k-points, bands at 1 k-point): 11 s on 4 vCPUs (Intel Xeon).", "BoltzTraP2, band interpolation and Boltzmann transport (12 atoms, 2 bands, 600 irreducible k-points): 7 s on 4 vCPUs (AMD EPYC).", "Together these used 14 vCPU-minutes."]}}